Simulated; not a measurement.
{"formula": "Ni4In3Ga2", "space_group": "C2/m", "property": "electric field gradients and quadrupole couplings", "method": {"name": "r²SCAN", "program": "our DFT code", "known_error": "In our tests on 74 crystals, 83 quadrupole couplings of various elements lay typically 10% from the measured ones, and within 25% four times in five, though small ones can be far off."}, "notes": ["The gradients are for atoms at rest. Vzz is the tensor's principal value of largest size. A coupling is the size of eQVzz/h, for the isotope's tabulated quadrupole moment Q (Stone, IAEA, INDC(NDS)-0833, 2021). A site's number counts its element's sites in the structure's order.", "Spin–orbit coupling is left out, which can move the gradients at and beside In. In our tests it moved some heavy elements' by next to nothing, and Bi's in Bi₂Se₃ by over half."], "caution": "Some of these results are doubtful; see the notes after them.", "structure": {"cell": {"a": 9.102, "b": 3.785, "c": 8.288, "beta": 97.64}, "sites": [["Ni", "4i", 0.0954, 0, 0.6205], ["Ni", "4i", 0.2847, 0, 0.9097], ["In", "2a", 0, 0, 0], ["In", "4i", 0.378, 0, 0.6141], ["Ga", "4i", 0.3319, 0, 0.2096]], "relaxed_in": "r²SCAN", "starting_structure": "a calculated one from the Alexandria database"}, "values": {"sites": {"Ni1": {"Vzz_1e21_V_per_m2": -3.44, "asymmetry": 0.51, "isotope": "61Ni", "quadrupole_coupling_size_MHz": 13.5, "highest_NQR_line_MHz": 7.03}, "Ni2": {"Vzz_1e21_V_per_m2": 2.7, "asymmetry": 0.99, "isotope": "61Ni", "quadrupole_coupling_size_MHz": 10.6, "highest_NQR_line_MHz": 6.11}, "In1": {"Vzz_1e21_V_per_m2": 17.3, "asymmetry": 0.72, "isotope": "115In", "quadrupole_coupling_size_MHz": 322, "highest_NQR_line_MHz": 51.4}, "In2": {"Vzz_1e21_V_per_m2": -8.04, "asymmetry": 0.38, "isotope": "115In", "quadrupole_coupling_size_MHz": 150, "highest_NQR_line_MHz": 24.7}, "Ga": {"Vzz_1e21_V_per_m2": 14.6, "asymmetry": 0.28, "Vzz_axis": "at 78° to its shortest bond (to Ni)", "isotope": "69Ga", "quadrupole_coupling_size_MHz": 60.2, "highest_NQR_line_MHz": 30.5}}}, "ground_state": {"method": "r²SCAN", "program": "our DFT code", "energy_above_hull_meV_per_atom": 107, "magnetic_order": "none"}, "notes_on_the_results": {"notes": ["By Löwdin's projections, Ga's p orbital along the axis of Vzz holds 0.60 electrons, and the two across it 0.86 each on average. These counts move charge from anions to cations, so they compare only between sites with like neighbours, and to about 0.03 electron. In our tests such counts followed large changes of a gradient, but not always those of about 10%.", "The gradient at Ni1 and Ni2 is less sure than the known error says. In our repeats of gradients over 0.3 × 10²¹ V/m² that passed our other checks, our DFT code's and VASP's sizes differed by over a quarter at 17 of 48 sites of Ni and 12 of 44 of Ir, against 4% of all others.", "At Ni1, Ni2, In1 and In2, a coarser mesh of k-points may change the gradient by up to a quarter, or by 0.04 × 10²¹ V/m² where it is small.", "Where the asymmetry is near 1, Vzz's sign and axis say little."]}, "run_times": {"this_property": ["Our DFT code, r²SCAN single point with electric field gradients, 2 runs (9 atoms): 27 s (1,296 k-points) and 51 s (2,700 k-points) on 16 vCPUs (AMD EPYC).", "Our DFT code, r²SCAN single point (9 atoms, 648 k-points): 23 s on 16 vCPUs (AMD EPYC).", "Together these used 27 vCPU-minutes."]}}